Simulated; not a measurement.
{"material": "Hf0.5Zr0.5O2 with Ba on 3.12% of the cation sites and compensating vacancies on 1.56% of the O sites, as a (001) film at -1% biaxial strain", "wanted": "its permittivity, stiffness and piezoelectric constants", "series": ["Hf0.5Zr0.5O2 with 1 X on cation sites and 1 anion vacancy, in a cell of 32 formula units, as a (001) film at -1% strain: the element X changes", "Hf0.5Zr0.5O2 with 1 Ba on cation sites and 1 anion vacancy, in a cell of 32 formula units, as a (001) film: the strain changes", "Fluorite oxides with 1 Ba on cation sites and 1 anion vacancy, in a cell of 32 formula units, as a (001) film at -1% strain: the host changes"], "method": "Plane-wave PAW DFT in our DFT code, at 0 K, in a neutral periodic cell of 32 formula units, Zr16Hf15BaO63, with a smooth cutoff centred at 570 eV (510 in HSE06). Structures were searched with the learned potential PET-MAD, and relaxed on the forces of r²SCAN+rVV10. The cations are in one fixed quasi-random arrangement. Vacancies and guest anions are on the lowest sites that a search of each stress-free phase found. The search for the tetragonal phase leans against forms in which Hf and Zr lose their eighth bond, so such a form can lie lower. The film is a bulk cell with no surfaces, whose plane is held at this strain from the same composition's stress-free polar phase (positive is tensile). It can stretch and shear out of that plane. The other phases are clamped to that plane, each in the lowest of the orientations that fit it best. One that wasn't found may last in an orientation that fits less well. Values in r²SCAN, PBEsol and LDA are each relaxed again in that functional, on its own lattice. Gaps are between the last filled and the first empty level on four k-points that include Γ, after a search for lower electronic states, and HSE06's are on the r²SCAN+rVV10 structures. Optical permittivities and Born charges are by perturbation theory, on k-points that our DFT code refines. The ions' harmonic response, the stiffness and the Berry phases are by finite differences on the k-point (¼, ¼, ¼).", "definitions": "Permittivities are relative and at fixed strain, stiffnesses are at fixed field, and piezoelectric constants are the proper ones. All are those of one domain, with no part from moving walls, hopping defects or a change of phase. Axes 1, 2 and 3 are x, y and z, which lie along or near each cell's a, b and c. In the polar phase a is the long axis, and c points along the polarisation as counted from the fluorite structure. The tetragonal phase has a cell like the fluorite's, and its fourfold axis is that of its largest shift, which is usually a. d33f is along the normal of the film, with the plane across it clamped. A mean is a third of the trace. Stiffnesses are the slopes of the stress in the strained state, and C13 is that of σ3. The effective polar frequency is that at which one vibration with all the Born charges' strength would give the ions' part of the permittivity. The shifts are means along axis 3, for a field or a strain along it, and linearity is tested only there. Coordinations are Hoppe's effective ones.", "known_errors": ["Mean errors of r²SCAN+rVV10 against measurements at room temperature, with marks that were set beforehand: monoclinic and polar fluorites' static permittivity, 17% on 4 values (mark 25%); bulk yttria-stabilised zirconia's static permittivity, 21% on 4 values (mark 20%) and 44% on 1 change with doping, which misses; doped tetragonal and cubic films' static permittivity, 41% on 6 values (mark 25%), which misses; yttria-stabilised zirconia's optical permittivity, 9% on 1 value (mark 10%).", "For HfO2 and its alloys alone, the sizes were off by these amounts: static permittivity −31 to +145% (8 values).", "For ZrO2 and its alloys alone, the sizes were off by these amounts: static permittivity −11 to +27% (6 values); optical permittivity +9% (1 value).", "Laboratories differ by up to about half on these permittivities. Stiffnesses, piezoelectric constants, strained films and uncompensated vacancies weren't checked against measurements.", "Against denser k-meshes, in one or two doped cells, the semilocal permittivities, stiffnesses and e33 moved by 0.2% at most, and the shears' e by under 2%, but the one k-point splits tetragonal HfO2's two equal principal values by up to 6%.", "In 16 polar cells VASP, along our DFT code's patterns of shifts, differed on average by 2.9% in the ions' part of ε33, 3.7% in e33 and 0.6% in C33.", "In 3 doped hafnias, the standard deviation between two or three quasi-random arrangements was 0 to 2% in the monoclinic phase's mean static permittivity, 1 to 5% in the polar one's, 18 to 39% in the tetragonal one's and 7 to 43% in e33.", "In 5 doped zirconias, the standard deviation between two or three quasi-random arrangements was 0 to 1% in the monoclinic phase's mean static permittivity, 1 to 10% in the polar one's, 2 to 7% in the tetragonal one's and 3 to 32% in e33."], "doubts": ["Some of these results are doubtful; see the notes after them."], "phases": {"polar orthorhombic (Pca2₁)": {"mean_static_permittivity": {"r²SCAN+rVV10": 22.4, "r²SCAN": 23.1, "PBEsol": 23.7, "LDA": 22.4}, "static_permittivity_normal_to_the_film": {"r²SCAN+rVV10": 24.4, "r²SCAN": 25.0, "PBEsol": 25.3, "LDA": 24.0}, "static_permittivity_11_22_33": {"r²SCAN+rVV10": [19.8, 23.0, 24.4], "r²SCAN": [20.3, 23.8, 25.0], "PBEsol": [21.0, 24.8, 25.3], "LDA": [19.8, 23.4, 24.0]}, "mean_optical_permittivity": {"r²SCAN+rVV10": 4.88, "r²SCAN": 4.86, "PBEsol": 5.31, "LDA": 5.32}, "e33_C_per_m2": {"r²SCAN+rVV10": -1.25, "r²SCAN": -1.05, "PBEsol": -1.17, "LDA": -1.44}, "e31_C_per_m2": {"r²SCAN+rVV10": -1.17, "r²SCAN": -1.35, "PBEsol": -1.11, "LDA": -0.88}, "e32_C_per_m2": {"r²SCAN+rVV10": -1.78, "r²SCAN": -1.74, "PBEsol": -1.7, "LDA": -1.72}, "e15_C_per_m2": {"r²SCAN+rVV10": -0.14, "r²SCAN": -0.19, "PBEsol": -0.14, "LDA": -0.07}, "e24_C_per_m2": {"r²SCAN+rVV10": 0.67, "r²SCAN": 0.67, "PBEsol": 0.71, "LDA": 0.73}, "d33f_pm_per_V": {"r²SCAN+rVV10": -3.34, "r²SCAN": -2.77, "PBEsol": -3.22, "LDA": -3.85}, "C11_C22_C33_GPa": {"r²SCAN+rVV10": [408, 368, 379], "r²SCAN": [392, 370, 383], "PBEsol": [391, 355, 366], "LDA": [422, 369, 377]}, "C23_C13_C12_GPa": {"r²SCAN+rVV10": [127, 123, 164], "r²SCAN": [128, 117, 156], "PBEsol": [125, 122, 160], "LDA": [130, 136, 177]}, "C44_C55_C66_GPa": {"r²SCAN+rVV10": [92, 93, 129], "r²SCAN": [90, 88, 124], "PBEsol": [85, 87, 122], "LDA": [90, 94, 130]}, "gap_eV": {"r²SCAN+rVV10": 4.37, "r²SCAN": 4.38, "PBEsol": 3.84, "LDA": 3.83, "HSE06": 5.46}, "lattice_constants_A": {"r²SCAN+rVV10": [5.219, 4.992, 5.123], "r²SCAN": [5.235, 5.004, 5.138], "PBEsol": [5.21, 4.987, 5.118], "LDA": [5.165, 4.949, 5.076]}, "what_explains_them_in_r²SCAN+rVV10": {"angles_deg": [90.0, 90.3, 90.0], "volume_per_cation_site_A3": 33.37, "density_g_per_cm3": 8.214, "by_element": {"Ba": {"coordination": 7.0, "bond_A": 2.588, "bader_charge_e": 1.53, "mean_born_charge_e": 2.87, "shift_against_O_pm_per_MV_per_cm": 0.56, "shift_against_O_pm_per_percent_of_strain": -1.62}, "Hf": {"coordination": 6.7, "bond_A": 2.122, "bader_charge_e": 2.72, "mean_born_charge_e": 5.24, "shift_against_O_pm_per_MV_per_cm": 0.79, "shift_against_O_pm_per_percent_of_strain": -0.94}, "Zr": {"coordination": 6.6, "bond_A": 2.136, "bader_charge_e": 2.68, "mean_born_charge_e": 5.31, "shift_against_O_pm_per_MV_per_cm": 0.83, "shift_against_O_pm_per_percent_of_strain": -1.02}, "O": {"coordination": 3.3, "bond_A": 2.129, "bader_charge_e": -1.35, "mean_born_charge_e": -2.64}}, "mean_stress_in_the_plane_GPa": -4.5, "anions'_mean_polar_shift_A": 0.299, "vacancies'_and_guest_anions'_sites": [{"what": "anion vacancy", "bonded_sites": ["Ba", "Hf", "Zr"], "nearest_dopant_A": 2.0}], "effective_polar_frequency_per_cm": 312, "ions'_part_of_the_permittivity_33": {"linear": 19.6, "between fields of ±1 MV/cm": 19.6}, "with_the_ions_clamped": {"e33_C_per_m2": 0.61, "C33_GPa": 430}, "ions'_part_of_e33_C_per_m2": {"linear": -1.87, "between strains of ±0.5%": -1.87}}}, "tetragonal (P4₂/nmc)": {"orientation": "It has its fourfold axis in the film's plane.", "static_permittivity_normal_to_the_film": {"r²SCAN+rVV10": 31.2, "r²SCAN": 30.4, "PBEsol": 34.5, "LDA": 31.7}, "static_permittivity's_principal_values": {"r²SCAN+rVV10": [30.1, 32.6, 35.6], "r²SCAN": [30.1, 31.5, 35.3], "PBEsol": [31.6, 33.4, 37.0], "LDA": [28.1, 40.2]}, "mean_optical_permittivity": {"r²SCAN+rVV10": 4.9, "r²SCAN": 4.87, "PBEsol": 5.33, "LDA": 5.35}, "gap_eV": {"r²SCAN+rVV10": 4.4, "r²SCAN": 4.39, "PBEsol": 3.88, "LDA": 3.87, "HSE06": 5.55}, "lattice_constants_A": {"r²SCAN+rVV10": [5.219, 4.992, 5.152], "r²SCAN": [5.235, 5.004, 5.17], "PBEsol": [5.21, 4.987, 5.142], "LDA": [5.165, 4.949, 5.094]}, "share_of_Hf_and_Zr_with_eight_bonds_of_those_that_vacancies_allow": {"r²SCAN+rVV10": 0.52, "r²SCAN": 0.44, "PBEsol": 0.52, "LDA": 0.55}, "what_explains_them_in_r²SCAN+rVV10": {"angles_deg": [89.5, 90.5, 90.0], "volume_per_cation_site_A3": 33.56, "density_g_per_cm3": 8.168, "by_element": {"Ba": {"coordination": 8.5, "bond_A": 2.624, "bader_charge_e": 1.55, "mean_born_charge_e": 2.81, "shift_against_O_pm_per_MV_per_cm": 0.62}, "Hf": {"coordination": 6.5, "bond_A": 2.121, "bader_charge_e": 2.72, "mean_born_charge_e": 5.26, "shift_against_O_pm_per_MV_per_cm": 1.02}, "Zr": {"coordination": 6.8, "bond_A": 2.155, "bader_charge_e": 2.69, "mean_born_charge_e": 5.39, "shift_against_O_pm_per_MV_per_cm": 1.06}, "O": {"coordination": 3.3, "bond_A": 2.142, "bader_charge_e": -1.36, "mean_born_charge_e": -2.66}}, "mean_stress_in_the_plane_GPa": -2.4, "anions'_mean_tetragonal_shift_along_a_b_c_A": [0.18, 0.02, 0.16], "vacancies'_and_guest_anions'_sites": [{"what": "anion vacancy", "bonded_sites": ["Ba", "Hf", "Hf", "Hf"], "nearest_dopant_A": 2.4}], "effective_polar_frequency_per_cm": 247, "ions'_part_of_the_permittivity_33": {"linear": 26.3, "between fields of ±1 MV/cm": 26.3}}}, "monoclinic (P2₁/c)": {"orientation": "It has its long axis (when stress-free) along the film's normal and its twofold axis in the film's plane.", "mean_static_permittivity": {"r²SCAN+rVV10": 18.3, "r²SCAN": 18.8, "PBEsol": 19.3, "LDA": 18.2}, "static_permittivity_normal_to_the_film": {"r²SCAN+rVV10": 15.9, "r²SCAN": 16.2, "PBEsol": 16.5, "LDA": 15.6}, "static_permittivity's_principal_values": {"r²SCAN+rVV10": [15.4, 19.7, 20.0], "r²SCAN": [15.7, 20.3, 20.3], "PBEsol": [16.0, 20.7, 21.0], "LDA": [15.2, 19.5, 20.1]}, "mean_optical_permittivity": {"r²SCAN+rVV10": 4.76, "r²SCAN": 4.72, "PBEsol": 5.15, "LDA": 5.17}, "gap_eV": {"r²SCAN+rVV10": 4.31, "r²SCAN": 4.3, "PBEsol": 3.74, "LDA": 3.73, "HSE06": 5.4}, "lattice_constants_A": {"r²SCAN+rVV10": [5.219, 4.992, 5.311], "r²SCAN": [5.235, 5.004, 5.342], "PBEsol": [5.21, 4.987, 5.322], "LDA": [5.165, 4.949, 5.27]}, "what_explains_them_in_r²SCAN+rVV10": {"angles_deg": [98.0, 90.1, 90.0], "volume_per_cation_site_A3": 34.26, "density_g_per_cm3": 8.001, "by_element": {"Ba": {"coordination": 5.8, "bond_A": 2.545, "bader_charge_e": 1.53, "mean_born_charge_e": 2.89, "shift_against_O_pm_per_MV_per_cm": 0.61}, "Hf": {"coordination": 6.6, "bond_A": 2.116, "bader_charge_e": 2.71, "mean_born_charge_e": 5.18, "shift_against_O_pm_per_MV_per_cm": 0.44}, "Zr": {"coordination": 6.6, "bond_A": 2.13, "bader_charge_e": 2.67, "mean_born_charge_e": 5.24, "shift_against_O_pm_per_MV_per_cm": 0.47}, "O": {"coordination": 3.3, "bond_A": 2.123, "bader_charge_e": -1.35, "mean_born_charge_e": -2.61}}, "mean_stress_in_the_plane_GPa": -4.8, "vacancies'_and_guest_anions'_sites": [{"what": "anion vacancy", "bonded_sites": ["Ba", "Hf", "Zr"], "nearest_dopant_A": 2.0}], "effective_polar_frequency_per_cm": 350, "ions'_part_of_the_permittivity_33": {"linear": 11.3, "between fields of ±1 MV/cm": 11.3}}}}, "changes": {"from": "Hf0.5Zr0.5O2 with Ba on 3.12% of the cation sites and compensating vacancies on 1.56% of the O sites, as a (001) film at 0% biaxial strain", "the polar phase's static permittivity normal to the film": {"r²SCAN+rVV10": -0.5, "r²SCAN": -0.7, "PBEsol": -0.5, "LDA": -0.3, "methods_agree_on_the_sign": "yes"}, "the polar phase's e33, in C/m²": {"r²SCAN+rVV10": 0.26, "r²SCAN": 0.3, "PBEsol": 0.26, "LDA": 0.21, "methods_agree_on_the_sign": "yes"}, "the polar phase's d33 with its plane clamped, in pm/V": {"r²SCAN+rVV10": 0.83, "r²SCAN": 0.93, "PBEsol": 0.86, "LDA": 0.74, "methods_agree_on_the_sign": "yes"}, "the tetragonal phase's static permittivity normal to the film, with its fourfold axis in the film's plane": {"r²SCAN": -7.0, "methods_agree_on_the_sign": "yes", "note": "In at least one method the other case's tetragonal cell is far from its pure phase."}, "the monoclinic phase's static permittivity normal to the film, with its long axis (when stress-free) along the film's normal and its twofold axis in the film's plane": {"r²SCAN+rVV10": -0.2, "r²SCAN": -0.3, "PBEsol": -0.2, "LDA": -0.2, "methods_agree_on_the_sign": "too close to tell"}}, "r²SCAN+rVV10_structure_of_the_polar_phase": {"cell_A": [[10.439, 0.0, 0.0], [0.0, 9.984, 0.0], [-0.045, -0.008, 10.246]], "fractional_positions": {"Ba": "0.0078 0.0356 0.0097", "Hf": "0.9798 0.9882 0.5024; 0.0143 0.7572 0.2511; 0.9809 0.4944 0.5018; 0.0162 0.2608 0.7385; 0.7323 0.7578 0.5008; 0.7278 0.2561 0.4979; 0.5178 0.7569 0.7504; 0.5153 0.7574 0.2496; 0.4883 0.4939 0.9981; 0.4820 0.4906 0.4974; 0.5175 0.2573 0.7466; 0.2643 0.9844 0.2542; 0.2338 0.7549 0.0001; 0.2298 0.7582 0.5013; 0.2537 0.2634 0.9865", "Zr": "0.0126 0.7600 0.7546; 0.9848 0.4813 0.9989; 0.0102 0.2645 0.2704; 0.7666 0.9877 0.7473; 0.7632 0.9865 0.2518; 0.7396 0.7614 0.0018; 0.7654 0.4881 0.7508; 0.7637 0.4916 0.2482; 0.7271 0.2563 0.0001; 0.4827 0.9865 0.9998; 0.4814 0.9865 0.5012; 0.5122 0.2570 0.2494; 0.2641 0.9841 0.7529; 0.2660 0.4937 0.7453; 0.2629 0.4922 0.2448; 0.2359 0.2556 0.4962", "O": "0.8657 0.8524 0.8714; 0.8787 0.8490 0.6231; 0.8687 0.8508 0.3792; 0.8743 0.8398 0.1337; 0.9347 0.5819 0.8198; 0.8148 0.5879 0.5685; 0.9329 0.5851 0.3200; 0.8149 0.5789 0.0633; 0.8712 0.3405 0.8741; 0.8794 0.3533 0.6220; 0.8633 0.3541 0.3784; 0.8858 0.3428 0.1264; 0.9340 0.0862 0.7706; 0.8067 0.0808 0.5477; 0.9371 0.0830 0.3066; 0.7894 0.0895 0.0752; 0.6159 0.8934 0.8768; 0.6293 0.8920 0.6251; 0.6150 0.8911 0.3761; 0.6276 0.8936 0.1269; 0.6838 0.6587 0.8161; 0.5646 0.6583 0.5676; 0.6827 0.6587 0.3196; 0.5676 0.6590 0.0714; 0.6171 0.3953 0.8726; 0.6302 0.3933 0.6235; 0.6144 0.3945 0.3747; 0.6309 0.3936 0.1244; 0.6803 0.1582 0.8164; 0.5619 0.1584 0.5690; 0.6794 0.1606 0.3179; 0.5478 0.1641 0.0637; 0.3707 0.8488 0.8764; 0.3792 0.8504 0.6270; 0.3662 0.8488 0.3764; 0.3834 0.8540 0.1257; 0.4349 0.5894 0.8188; 0.3162 0.5885 0.5665; 0.4315 0.5860 0.3148; 0.3167 0.5838 0.0650; 0.3743 0.3565 0.8671; 0.3833 0.3520 0.6198; 0.3638 0.3543 0.3690; 0.3845 0.3566 0.1188; 0.4266 0.0922 0.8216; 0.3118 0.0852 0.5686; 0.4305 0.0859 0.3186; 0.2897 0.0845 0.0679; 0.1280 0.8828 0.8716; 0.1271 0.8962 0.6247; 0.1157 0.8946 0.3785; 0.1427 0.8718 0.1373; 0.1811 0.6527 0.8228; 0.0664 0.6585 0.5725; 0.1830 0.6565 0.3259; 0.0725 0.6401 0.0804; 0.1233 0.3907 0.8740; 0.1321 0.3937 0.6221; 0.1167 0.4004 0.3756; 0.1297 0.3517 0.1194; 0.1750 0.1546 0.8256; 0.0610 0.1673 0.5510; 0.1804 0.1575 0.3131"}}, "notes_on_the_results": {"doubts": ["In every method the tetragonal cell has distorted with the cell's own period, and only 44 to 55% of the Hf and Zr that could have eight bonds keep them. That can halve its permittivity."]}, "run_times": ["one phase's search with PET-MAD, and its r²SCAN+rVV10 relaxations in our DFT code, 3 runs (95 atoms): 437 to 1,236 s each on 4 vCPUs (AMD EPYC).", "one phase's search with PET-MAD, and its r²SCAN+rVV10 relaxations in our DFT code, 3 runs (95 atoms): 582 to 2,456 s each on 8 vCPUs (AMD EPYC).", "one phase's r²SCAN+rVV10 relaxations in our DFT code as a clamped film, with starts and steps from PET-MAD, 3 runs (95 atoms): 135 to 331 s each on 8 vCPUs (AMD EPYC).", "r²SCAN+rVV10 relaxations and responses to fields and strains, for 3 phases, in our DFT code (95 atoms): 4,231 s on 16 vCPUs (AMD EPYC).", "the phases relaxed again in r²SCAN, in our DFT code, with steps from PET-MAD (95 atoms): 404 s on 8 vCPUs (Intel Xeon).", "r²SCAN relaxations and responses to fields and strains, for 3 phases, in our DFT code (95 atoms): 4,172 s on 16 vCPUs (Intel Xeon).", "the phases relaxed again in PBEsol, in our DFT code, with steps from PET-MAD (95 atoms): 405 s on 8 vCPUs (Intel Xeon).", "PBEsol relaxations and responses to fields and strains, for 3 phases, in our DFT code (95 atoms): 3,149 s on 16 vCPUs (Intel Xeon).", "the phases relaxed again in LDA, in our DFT code, with steps from PET-MAD (95 atoms): 373 s on 8 vCPUs (Intel Xeon).", "LDA relaxations and responses to fields and strains, for 3 phases, in our DFT code (95 atoms): 1,639 s on 16 vCPUs (Intel Xeon).", "HSE06 single points in our DFT code, with a search for lower electronic states (95 atoms): 1,417 s on 16 vCPUs (Intel Xeon)."]}